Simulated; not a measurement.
{"formula": "Li2SrNiH8", "space_group": "P-3m1", "property": "relaxed structure and formation energy", "method": {"name": "r²SCAN", "program": "dft", "known_error": "On compounds other than oxides and halides in our tests, it missed measured formation enthalpies by 0.06 eV per atom and volumes by 1.6% on average. Its competing phases and elements may have used any of our builds. Put on one zero, their energies agreed within 0.13 meV per atom in nine of ten, but about one magnetic run in fifty ended in another state."}, "notes": ["A learned potential took the relaxation's first steps, and DFT finished it. No distortion of lower symmetry was looked for, except any that an order of spins or orbitals brings, so the crystal may be unstable against one.", "The hull is built from a list of measured and predicted phases of these elements, in the same method. Most of those were relaxed by a learned potential and then loosely by DFT, which in a few left the potential's cell as it was.", "In our tests the cohesive energies of 22 transition metals missed by 0.4 eV per atom on average, and a compound carries its elements' errors in proportion.", "The formation energy leaves out zero-point energy, which matters with so much hydrogen.", "A label such as H1 counts that element's sites, in the structure's order.", "Our list of phases has no other structure of this formula, so none was compared."], "values": {"formation_energy_eV_per_atom": -0.364, "energy_above_hull_meV_per_atom": 14, "cohesive_energy_eV_per_atom": 2.72, "band_gap_eV": 0.71, "gap_is_direct": false, "least_direct_gap_eV": 2.26, "density_g_per_cm3": 2.51, "volume_Å3_per_atom": 9.29, "magnetic_order": "none", "dimensions_of_bonding": 3, "is_polar": false, "nearest_neighbours_Å": {"Ni–H": 1.48, "Li–H": 1.85, "Sr–H": 2.62}, "neighbours": {"Li": "10 H (1 at 1.85, 3 at 2.17 and 6 at 2.20 Å)", "Sr": "12 H (6 at 2.62 and 6 at 2.75 Å) [distorted SrH₁₂ icosahedron]", "Ni": "6 H at 1.48 Å [NiH₆ octahedron]", "H1": "1 Li at 1.85 Å and 3 Sr at 2.62 Å", "H2": "1 Ni at 1.48 Å, 3 Li (1 at 2.17 and 2 at 2.20 Å) and 1 Sr at 2.75 Å"}, "shortest_distances_of_other_pairs_Å": {"Li–Ni": 2.67, "Li–Li": 3.04, "Sr–Ni": 3.34, "Li–Sr": 3.56}, "lowest_mixture_of_other_formulas": [{"formula": "Sr2NiH6", "space_group": "Cmce", "share_of_atoms": 0.375, "formation_energy_eV_per_atom": -0.534, "structure_is_by_analogy": true}, {"formula": "Li2NiH4", "space_group": "I4/mmm", "share_of_atoms": 0.292, "formation_energy_eV_per_atom": -0.343, "structure_is_from": "Alexandria"}, {"formula": "LiH", "space_group": "Fm-3m", "share_of_atoms": 0.167, "formation_energy_eV_per_atom": -0.468, "structure_is_from": "the Materials Project"}, {"formula": "H2", "share_of_atoms": 0.167}], "energy_above_that_mixture_meV_per_atom": 14}, "structure": {"cell": {"a": 4.39, "c": 6.684}, "sites": [["Li", "2d", "1/3", "2/3", 0.3743], ["Sr", "1a", 0, 0, 0], ["Ni", "1b", 0, 0, 0.5], ["H", "2d", "1/3", "2/3", 0.0982], ["H", "6i", 0.1579, 0.8421, 0.6299]], "relaxed_in": "r²SCAN", "before_relaxation": {"source": "a calculated one from the Alexandria database", "space_group": "P-3m1", "cell": {"a": 4.389, "c": 6.709}, "sites": [["Li", "2d", "1/3", "2/3", 0.3743], ["Sr", "1a", 0, 0, 0], ["Ni", "1b", 0, 0, 0.5], ["H", "2d", "1/3", "2/3", 0.0978], ["H", "6i", 0.1601, 0.8399, 0.6313]]}}, "notes_on_the_results": {"notes": ["Through its 10 H, Li shares faces with 3 Li, 3 Sr and 3 Ni, and corners with 6 Li and 3 Sr. Through its 12 H, Sr shares faces with 6 Li and 2 Ni, edges with 6 Sr, and corners with 6 Li. Through its 6 H, Ni shares faces with 6 Li and 2 Sr.", "The formation energy is relative to bcc Li, fcc Sr (ferromagnetic in r²SCAN, unlike the real metal; the moments lower that metal by about 8 meV per Sr atom), ferromagnetic fcc Ni and H₂ molecules.", "No moments survive from a start with parallel spins.", "The band gap is indirect, from Γ to M. The least direct gap lies at M.", "At its size, the gap in r²SCAN is typically 20 to 40% too narrow, by our tests, and can be under half the real one."]}, "run_times": {"relaxation_and_ground_state": ["The learned potential PET-OMat, first guess at the structure, which DFT may not use (12 atoms): 10 s on 4 vCPUs (AMD EPYC).", "r²SCAN single point, 3 runs (12 atoms): from 6 s (450 k-points) to 9 s (576 k-points) on 4 vCPUs, summing to 22 s.", "r²SCAN relaxation (12 atoms, 240 k-points, 7 steps): 10 s on 4 vCPUs (AMD EPYC).", "r²SCAN single point with band energies, 3 runs (12 atoms, 240 k-points): from 6 s (bands at 33 k-points) to 9 s (bands at 142 k-points) on 4 vCPUs, summing to 22 s.", "Together these used 4.3 vCPU-minutes."]}}